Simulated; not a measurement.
{"property": "formation energy and charge levels of a defect in a 2D semiconductor or insulator", "host": "monolayer MoSe₂ (2H)", "formula": "MoSe2", "defect": "W on a site of Mo", "symbol": "W_Mo", "series": ["Atoms on a site of Mo, in monolayer MoSe₂, with what is put in changing", "Monolayers with W on the site of a cation, with the host changing"], "method": "Plane-wave PAW DFT in our DFT code, on a free-standing monolayer that repeats only in its plane, with no symmetry and no vibrations. r²SCAN+rVV10 made 49 rough relaxations in a cell of 48 sites at one k-point, from different sites, remade bonds, random moves and net spins, and from the lowest neutral shapes among 120 relaxations in the learned potential PET-MAD and in another. r²SCAN+rVV10 relaxed the lowest few at each charge in the main cell of 108 sites at Γ, and HSE06, which has no dispersion here, relaxed the lowest few of those, and each charge's shape at the next. r²SCAN+rVV10 also tried HSE06's lowest. rev-vdW-DF2 relaxed only r²SCAN+rVV10's lowest, or failing that HSE06's. Each of these three functionals has its own lattice, which is held. Forces were brought under 0.025 eV/Å. The charges from −2 to +2 were tried. The screened hybrid is a single point on HSE06's structure. It is r²SCAN with a share of exact exchange that follows the sheet's calculated screening, from 6% at short range to 100% at long range. Spin–orbit coupling is only in the values that name it, which are single points with any moment along the normal. Each listed charge's lowest state in the main cell was tested by our DFT code's search for lower electronic states. A charged cell is corrected to a lone defect by our own form of the dielectric-slab correction (after Komsa and others, Phys. Rev. X 4, 031044), with r²SCAN+rVV10's static polarisabilities and the far atoms' potentials.", "lab_check_and_known_error": "This kind missed its lab check for levels, sites and ionisation energies, and passed it for the type of doping. The levels were measured by tunnelling in Mo and W dichalcogenides on substrates, while these sheets are free, and are themselves uncertain by 0.1 to 0.35 eV. With spin–orbit shifts added, HSE06's one-electron levels missed 21 measured depths by 0.30 eV on average (14% of the gap, against a mark of 10%), mostly by being shallower, and ordered 87% of clearly different pairs rightly. Its charge transition levels missed 12 by 0.29 eV (15%), the screened hybrid's by 0.27 (14%), and both ordered only 55% rightly. HSE06 had the measured type of doping in 24 of 26 cases, and the site, shape or spin in 10 of 14, some of them measured on thicker crystals, and two hosts' ionisation energies missed by 3% on average. Before doubtful measurements were set aside those were 25 of 29, 10 of 15 and, for three hosts, 6%. No formation energy was checked against a measurement. In r²SCAN+rVV10, and mostly in Mo and W dichalcogenides, a cell about twice as large moved formation energies and levels by 0.02 eV on average (under 1% of the mean energy or gap), though a shallow carrier's can move by 0.2. In that functional VASP repeated 49 formation energies to 0.02 eV on average (0.7% of their mean size), and 99 levels to under 0.01 eV (0.3% of the gap). In 59 cases from across this kind, a search with three times the starts found an HSE06 state that was over 0.1 eV lower (4% of a typical gap) at 10 of 195 charges, by up to 0.85 eV, though at none in a Mo or W dichalcogenide.", "definitions": "A defect counts as named while its guests stay near their sites and no other atom leaves its own by most of a bond. Other defects of the same atoms, such as swaps, weren't searched in full. Charge transition levels are thermodynamic, between the lowest shapes and spins found at each charge, and include the weakly screened energy of charging a sheet in vacuum. Of the band gaps, only the screened hybrid's and G₀W₀'s have that energy too, so a level just beyond another method's edge (a negative depth) can be inside a free sheet's gap. The screened hybrid's depths can be a few tenths of an eV too large, as its gap is mostly wider than G₀W₀'s and lacks spin–orbit coupling. A substrate or a dielectric would narrow the gap, and make donors and acceptors shallower. A carrier spreads over the cell if its mean weight on the outer half of the atoms is over 60% of that on all. A charge that is only such a carrier isn't counted, and a method that doesn't hold a charge has no value for its levels. A defect that is positive at mid-gap acts as a donor, and one that is negative as an acceptor, while a neutral one may still be a deep trap. There two charges are given where a level lies within 0.1 eV, and a neutral defect's spread carrier counts as given up. The screening length is 2π times the in-plane polarisability. One-electron levels are Kohn–Sham eigenvalues above that method's valence band, aligned by the far atoms with no charge correction. They're among the ten bands on either side of the last filled one, less those that spread over the cell. Without spin or spin–orbit coupling each holds two electrons. HSE06's solid reservoirs have r²SCAN+rVV10's cells, which are scaled to its own minimum unless they hold layers, chains or molecules. In a limit that is rich in one of the host's elements, the monolayer sets the other's, and no further compound is considered. A method in which the monolayer is unstable against its elements has no such limits. Heights count from the bent sheet, and nearest atoms are in Å from the defect's middle, with z along the normal. Moments are Hirshfeld's. A small v is a vacancy.", "notes": ["At the charge +2, r²SCAN+rVV10 didn't hold a further hole at the defect.", "At the charge +1, r²SCAN+rVV10 didn't hold a further hole at the defect.", "At the charge -1, r²SCAN+rVV10 didn't hold a further electron at the defect.", "At the charge -2, r²SCAN+rVV10 didn't hold a further electron at the defect."], "host_values": {"lattice_constants_Å": {"HSE06": [3.281], "r²SCAN+rVV10": [3.304], "rev-vdW-DF2": [3.304]}, "bonds_in_HSE06_Å": {"Mo–Se": [2.51]}, "band_gap_eV": {"HSE06": 1.98, "screened hybrid": 2.44, "r²SCAN+rVV10": 1.57, "rev-vdW-DF2": 1.49, "r²SCAN+rVV10 with spin–orbit coupling": 1.46, "G₀W₀ from r²SCAN, on HSE06's structure": 2.18}, "valence_band_from_the_vacuum_eV": {"HSE06": -5.72, "screened hybrid": -5.99, "r²SCAN+rVV10": -5.58, "rev-vdW-DF2": -5.53, "r²SCAN+rVV10 with spin–orbit coupling": -5.48}, "static_screening_length_in_r²SCAN+rVV10_Å": 49.5, "carriers_trapped_by_the_perfect_sheet": {"about": "In the same cells and methods, the sheet with no defect was searched for a pair of holes or of electrons that traps itself, from joined atoms and broken bonds, and in HSE06 for a single carrier, from a few distortions. A positive depth means that they are lower trapped than in the band, and a negative one that the state is metastable. No barrier to trapping was calculated, and none of this was checked against a measurement.", "states": [{"carriers": "an electron", "structure_in_HSE06": "No bond is made or broken. The largest moment is 0.53 μB, on Mo.", "transition": "(0/-1)", "below_the_conduction_band_eV": {"HSE06": -0.29, "screened hybrid": -0.07}}]}, "formation_energy_eV_per_formula_unit": {"HSE06": -2.31, "r²SCAN+rVV10": -2.05, "rev-vdW-DF2": -1.85}}, "formation_energy_when_neutral_eV": {"from bcc W and bcc Mo": {"HSE06": 0.35, "r²SCAN+rVV10": 0.41, "rev-vdW-DF2": 0.35}, "on the two limits": "They are lower bounds, since a guest's own compounds with the host's elements may form first, which can raise them by several eV.", "Mo-rich, with W from bcc W": {"HSE06": 0.35, "r²SCAN+rVV10": 0.41, "rev-vdW-DF2": 0.35}, "Se-rich, with W from bcc W": {"HSE06": -1.96, "r²SCAN+rVV10": -1.64, "rev-vdW-DF2": -1.5}}, "charge_with_the_Fermi_level_at_mid_gap": {"HSE06": "0", "screened hybrid": "0", "r²SCAN+rVV10": "0", "rev-vdW-DF2": "0"}, "charges_stable_within_the_gap": {"HSE06": [0], "screened hybrid": [0]}, "charge_transition_levels": [], "agreement_of_the_methods": "HSE06, r²SCAN+rVV10 and rev-vdW-DF2 agree on the sign of the formation energy from the elements, and span 0.06 eV, or 15% of the largest. HSE06, screened hybrid, r²SCAN+rVV10 and rev-vdW-DF2 agree on its charge at mid-gap.", "states": [{"charge": 0, "method": "HSE06", "net_spin_μB": 0, "structure": "One W lies on a site of Mo, with 6 Se at 2.52 Å and 6 Mo at 3.28 Å.", "Bader_charges_e": ["W +1.20"], "one_electron_levels_in_the_gap_eV": {"HSE06": [], "r²SCAN+rVV10 with spin–orbit coupling": []}, "nearest_atoms": ["W 0.00 0.00 0.00", "Se 0.00 1.90 1.65", "Se 0.00 1.90 -1.65", "Se 1.64 -0.95 1.65", "Se -1.64 -0.95 1.65", "Se -1.64 -0.95 -1.65", "Se 1.64 -0.95 -1.65", "Mo -1.65 2.84 0.00", "Mo 1.65 2.84 0.00", "Mo -3.28 0.00 0.00", "Mo -1.64 -2.85 0.00", "Mo 1.64 -2.85 0.00", "Mo 3.29 0.00 0.00"]}], "run_times": ["r²SCAN+rVV10 single point in our DFT code (48 atoms): 16 s on 4 vCPUs (AMD EPYC).", "r²SCAN+rVV10 rough relaxations of the search, up to eight in turn, in our DFT code, 13 runs (48 atoms): 45 to 1,424 s each on 4 vCPUs (AMD EPYC, Intel Xeon).", "relaxations with a learned potential, and not DFT (48 atoms): 9 s on one shared H100.", "relaxations with the learned potential PET-MAD, and not DFT (48 atoms): 65 s on 16 vCPUs (Intel Xeon).", "r²SCAN+rVV10 single point in our DFT code, 3 runs (108 atoms): 37 to 46 s each on 16 vCPUs (AMD EPYC).", "r²SCAN+rVV10 relaxation in our DFT code, 5 runs (108 atoms): 47 to 159 s each on 16 vCPUs (AMD EPYC).", "HSE06 single point in our DFT code (108 atoms): 18 s on one H200.", "HSE06 relaxation in our DFT code (108 atoms): 17 s on one H100.", "HSE06 search for a lower electronic state in our DFT code (108 atoms): 49 s on one H200.", "r²SCAN+rVV10 search for a lower electronic state in our DFT code (108 atoms): 338 s on 16 vCPUs (AMD EPYC).", "screened hybrid single point in our DFT code (108 atoms): 23 s on one H200.", "screened hybrid single point with a search for a lower electronic state in our DFT code (108 atoms): 42 s on one H100.", "rev-vdW-DF2 single point in our DFT code (108 atoms): 30 s on 16 vCPUs (AMD EPYC).", "rev-vdW-DF2 relaxation with a search for a lower electronic state in our DFT code (108 atoms): 40 s on 16 vCPUs (AMD EPYC).", "r²SCAN+rVV10 spin–orbit single point in our DFT code (108 atoms): 14 s on one H200.", "r²SCAN+rVV10 spin–orbit single point with a search for a lower electronic state in our DFT code (108 atoms): 18 s on one H200."]}